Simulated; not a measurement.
{"subject": "Segregation of Ni in place of Mo to the coincidence interface of tetragonal MoSi2(110) with Ti-terminated TiN(111)", "series": ["Guests in place of Mo at the coincidence interface of tetragonal MoSi2(110) with Ti-terminated TiN(111), in which the guest changes", "Ni in place of Mo at the interfaces of MoSi2 (C11b), in which the other material or the faces that meet changes"], "method": "Plane-wave PAW r²SCAN, at a cutoff of 510 eV, with no spin–orbit coupling, zero-point energy or entropy. The periodic cell has 135 sites and one guest for every 0.71 nm² of the interface, 9.0 Å from its images. Its size is fixed, and its second interface, whose atoms are held, is 13.6 Å away across the MoSi2. The learned potential PET-MAD proposed forms at the interface from 38 starts. r²SCAN relaxed 4 of those forms, mostly the likeliest to be lowest. The perfect crystal, in a cell of 81 sites, was searched likewise. Throughout, the perfect crystal included, the guest replaces one Mo atom. It may prefer another sort of site, which isn't compared here. A guest beside a vacancy wasn't tried, and a large one may lie lower there. Nor was it tried on the sites of the TiN or inside that, where it may lie lower. Relaxations ran to 0.015 eV/Å, looser than the program's default, on 6 k-points with a Gaussian smearing of 0.25 eV. Each energy is a single point on 35 k-points, at a smearing of 0.15 eV, with a search for lower electronic states, extrapolated to no smearing. In those the program solves a few k-points and interpolates to the rest, which isn't its default, and the search's trials take a coarser mesh. The other cells' meshes are about as dense. The other methods are such single points on r²SCAN's lowest structures, scaled to their own volume of MoSi2: PBEsol (480 eV, lengths × 0.9978) and RPBE (480 eV, lengths × 1.0101). Neighbours are an element's atoms up to 1.25 times as far as its nearest. A segregation energy is a form's energy less that of the guest's lowest form in the perfect crystal, so a negative one means that the interface binds it. The perfect crystal's lowest form was also relaxed in r²SCAN in a cell of 432 sites. That changes its lowest energy by +0.04 eV in r²SCAN, +0.04 eV in PBEsol and +0.04 eV in RPBE, and the segregation energies count from there. Whether the guest would dissolve or precipitate isn't tested.", "known_errors": "In our tests on 6 cases at interfaces, twice the area moved the lowest segregation energy by 0.04 eV on average (8% of the mean size, and at most 0.11 eV), and the change in the work of separation by 0.07 eV on average (8% of the mean size, and at most 0.18 eV). Harder searches on other potentials found a form over 0.05 eV lower, in the bulk or at the interface, in none of 20 random cases, and on the faces in 4 of 20. None of those tests had a compound wire or SiO2. In MoSi2 and WSi2 a defect's energy can converge slowly with the cell's size. So a weak binding's sign may differ at a lower coverage. ", "lab_check": "Too few measurements could be compared to pass or fail our segregation energies at interfaces. Against the only one, a loosely measured enthalpy at Al's interface with Al₂O₃, r²SCAN bound the guest too weakly, by 57% of the measured size.", "clean_interface": {"method": "r²SCAN", "surface_cells_of_wire_and_partner": [4, 9], "angle_between_their_shortest_lattice_vectors_deg": 0.1, "wire_strain_percent": 0, "partner_principal_strains_percent": [0.9, 0.6], "wire_thickness_A": 13.6, "partner_thickness_A": 9.6, "wire_atoms_in_a_full_layer": 12, "wire_atoms_added_at_the_interface": 0, "wires_outer_layers": [{"atoms": 12, "spacing_from_the_partners_first_layer_A": 2.34}], "pairs_across_the_interface": {"Mo-N": {"shortest_A": 3.6}, "Mo-Ti": {"shortest_A": 2.52, "within_3.77_A": {"pairs_per_nm2": 24.0, "mean_A": 3.26}}, "Si-N": {"shortest_A": 3.49}, "Si-Ti": {"shortest_A": 2.47, "within_3.25_A": {"pairs_per_nm2": 19.8, "mean_A": 2.66}}}, "work_of_separation_J_m2": 4.33, "work_of_parting_one_layer_within_the_wire_J_m2": 3.93, "found_by": "learned potentials' searches over translations and the number of the wire's formula units, with the lowest forms relaxed in r²SCAN. The orientation and termination were chosen, and the interface was kept sharp."}, "in_the_perfect_crystal": [{"form": "in place of Mo", "r²SCAN": {"site_without_the_guest": {"neighbours": "10 Si at a mean 2.60 Å and 4 Mo at a mean 3.20 Å", "Voronoi_volume_A3": 13.3}, "guest_to_neighbours_A": {"Si": [2.57, 2.57, 2.57, 2.57, 2.58, 2.58, 2.58, 2.58, 2.64, 2.64], "Mo": [3.22, 3.22, 3.23, 3.24]}, "guest_Voronoi_volume_A3": 13.0, "largest_move_of_the_host_A": 0.03, "guest_Bader_charge_e": -0.16, "guest_Hirshfeld_moment_muB": 0.0}, "PBEsol": {"guest_Hirshfeld_moment_muB": 0.0}, "RPBE": {"guest_Hirshfeld_moment_muB": 0.0}}], "at_the_interface": [{"form": "in place of Mo, 1.1 Å from the plane (the roomiest site)", "such_places_per_nm2": 1.41, "r²SCAN": {"site_without_the_guest": {"neighbours": "1 Ti at a mean 2.52 Å, 8 Si at a mean 2.64 Å and 2 Mo at a mean 3.20 Å", "Voronoi_volume_A3": 14.4}, "guest_off_that_site_A": 0.43, "guest_to_neighbours_A": {"Si": [2.28, 2.28, 2.55, 2.55, 2.58, 2.69, 2.69, 2.72], "Ti": [2.61], "Mo": [2.93, 2.93]}, "guest_Voronoi_volume_A3": 12.6, "largest_move_of_the_host_A": 0.34, "guest_Bader_charge_e": -0.68, "guest_Hirshfeld_moment_muB": 0.0, "segregation_energy_eV": -2.3}, "PBEsol": {"guest_Hirshfeld_moment_muB": 0.0}, "RPBE": {"guest_Hirshfeld_moment_muB": 0.0}}, {"form": "in place of Mo, 1.2 Å from the plane", "such_places_per_nm2": 2.82, "r²SCAN": {"site_without_the_guest": {"neighbours": "8 Si at a mean 2.60 Å, 4 Ti at a mean 3.14 Å and 2 Mo at a mean 3.19 Å", "Voronoi_volume_A3": 14.0}, "guest_to_neighbours_A": {"Si": [2.4, 2.4, 2.54, 2.57, 2.59, 2.62, 2.64, 2.66], "Ti": [2.96, 2.96, 3.61, 3.67], "Mo": [3.05, 3.06]}, "guest_Voronoi_volume_A3": 13.7, "largest_move_of_the_host_A": 0.07, "guest_Bader_charge_e": -0.44, "guest_Hirshfeld_moment_muB": 0.0, "segregation_energy_eV": -1.2}}, {"form": "in place of Mo, 1.2 Å from the plane", "such_places_per_nm2": 1.41, "r²SCAN": {"site_without_the_guest": {"neighbours": "8 Si at a mean 2.58 Å, 4 Ti at a mean 3.17 Å and 2 Mo at a mean 3.15 Å", "Voronoi_volume_A3": 14.0}, "guest_to_neighbours_A": {"Si": [2.4, 2.41, 2.54, 2.54, 2.57, 2.57, 2.58, 2.6], "Mo": [2.97, 2.97], "Ti": [3.07, 3.07, 3.66, 3.73]}, "guest_Voronoi_volume_A3": 13.6, "largest_move_of_the_host_A": 0.06, "guest_Bader_charge_e": -0.42, "guest_Hirshfeld_moment_muB": 0.0, "segregation_energy_eV": -0.89}}, {"form": "in place of Mo, 3.4 Å from the plane (the tightest site)", "such_places_per_nm2": 1.41, "r²SCAN": {"site_without_the_guest": {"neighbours": "10 Si at a mean 2.60 Å and 4 Mo at a mean 3.19 Å", "Voronoi_volume_A3": 13.2}, "guest_to_neighbours_A": {"Si": [2.42, 2.42, 2.43, 2.59, 2.59, 2.59, 2.59, 2.65, 2.66, 2.94], "Mo": [3.06, 3.06, 3.33, 3.33]}, "guest_Voronoi_volume_A3": 12.8, "largest_move_of_the_host_A": 0.19, "guest_Bader_charge_e": -0.23, "guest_Hirshfeld_moment_muB": 0.0, "segregation_energy_eV": -0.07}}], "lowest_form": {"segregation_energy_eV": {"r²SCAN": -2.3, "PBEsol": -2.13, "RPBE": -2.02}, "agreement": "The methods agree on the sign. In r²SCAN, PBEsol and RPBE the interface binds the guest. They span 0.28 eV, or 12% of the largest."}, "cohesion": {"method": "The cell is parted between its two materials by 13 Å of vacuum, with a dipole correction, and relaxed. The change in the work of separation is the guest's energy on the faces less that in its lowest form at the interface (Rice and Wang's measure), so a positive one strengthens it and a negative one embrittles it. This is ideal brittle parting, with no plasticity, and it matters only as far as the guest gathers there. r²SCAN relaxed 3 of the potential's forms on the faces. The two materials stay joined at the cell's second interface.", "lab_check": "This sort missed its lab check, of the sign of a guest's effect on adhesion. With the guest in the lowest form that counted on either face, r²SCAN (in some cases r²SCAN+rVV10) had the right sign in 12 of 13 cases where it lowers a measured adhesion, and in 6 of 11 where it raises one (3 of 11 before we found values on oxides' faces unsound, and stopped counting them). With the guest kept on the wire's face those were 9 of 13 and 9 of 11. Most of the measurements are loose, and a bare face can be far more reactive than a real one.", "doubts": ["Some of these results are doubtful; see the notes after them."], "with_the_guest_on_the_face_of_the_wire": {"form": "in place of Mo, 0.4 Å beneath the outermost plane of the face of MoSi2, though open to the vacuum", "r²SCAN": {"site_without_the_guest": {"neighbours": "8 Si at a mean 2.59 Å and 2 Mo at a mean 3.15 Å"}, "guest_to_neighbours_A": {"Si": [2.31, 2.31, 2.59, 2.59, 2.59, 2.59, 2.65, 2.65], "Mo": [2.95, 2.95]}, "largest_move_of_the_host_A": 0.07, "guest_Bader_charge_e": -0.43, "guest_Hirshfeld_moment_muB": 0.0, "change_in_work_function_eV": 0.3, "segregation_energy_eV": -2.89}, "PBEsol": {"guest_Hirshfeld_moment_muB": 0.0}, "RPBE": {"guest_Hirshfeld_moment_muB": 0.0}, "change_in_work_of_separation_eV_per_guest": {"r²SCAN": -0.58, "PBEsol": -0.59, "RPBE": -0.52}, "at_this_coverage": {"r²SCAN": {"J_m2": -0.13, "percent_of_the_clean_work": -3.0}}, "agreement": "The methods agree on the sign. In r²SCAN, PBEsol and RPBE it lowers the work of separation of the interface. They span 0.07 eV, or 12% of the largest."}, "with_the_guest_on_the_face_of_the_other_material": {"form": "1.7 Å beyond the outermost plane of the face of TiN, with one Mo site left empty on the other face", "r²SCAN": {"site_without_the_guest": {"neighbours": "8 Si at a mean 2.59 Å and 2 Mo at a mean 3.15 Å"}, "guest_to_neighbours_A": {"Ti": [2.42, 2.42, 2.43]}, "largest_move_of_the_host_A": 0.06, "guest_Bader_charge_e": -0.92, "guest_Hirshfeld_moment_muB": 0.53, "change_in_work_function_eV": -0.28, "segregation_energy_eV": -0.44}, "PBEsol": {"guest_Hirshfeld_moment_muB": 0.25}, "RPBE": {"guest_Hirshfeld_moment_muB": 0.37}, "change_in_work_of_separation_eV_per_guest": {"r²SCAN": 1.86, "PBEsol": 1.91, "RPBE": 1.5}, "at_this_coverage": {"r²SCAN": {"J_m2": 0.42, "percent_of_the_clean_work": 9.7}}, "agreement": "The methods agree on the sign. In r²SCAN, PBEsol and RPBE it raises the work of this parting, which isn't the easiest. They span 0.41 eV, or 21% of the largest."}, "notes_on_the_results": {"doubts": ["In r²SCAN, PBEsol and RPBE, on the faces, the cell without the guest is magnetic, and the guest can change its moments.", "The clean MoSi2 parts more easily within itself, so this isn't where the joint would break, and its own atoms may also gain by staying on the other face."]}}, "structure": {"about": "The lowest form at the interface, relaxed in r²SCAN, in Å, from the guest outwards. The interface is normal to z.", "cell": [[9.035, 0.0, 0.0], [4.496, 7.837, 0.0], [1.122, 0.65, 23.159]], "atoms": "Ni 0.00 0.00 0.00; Si 1.12 0.65 -1.88; Si -1.12 -0.65 -1.88; Si -2.15 1.26 0.54; Si 0.03 -2.49 0.54; Si 2.19 1.27 0.54; Ti 0.00 0.00 2.61; Si -0.03 2.63 0.56; Si 2.27 -1.33 0.56; Si -2.30 -1.33 0.57; Mo 1.13 -1.96 -1.86; Mo -1.14 1.96 -1.86; Si 3.38 -0.65 -1.83; Si 1.12 3.26 -1.83; Si -1.12 -3.26 -1.82; Si -3.39 0.65 -1.82; Ti 3.00 0.00 2.75; Ti 1.49 2.61 2.75; Ti -1.51 -2.60 2.75; Ti -3.01 -0.01 2.75; Ti 1.52 -2.60 2.77; Ti -1.50 2.61 2.77; Mo 0.00 0.00 -4.13; N -1.48 -0.86 3.88; N 1.49 -0.86 3.88; N -0.01 1.72 3.88; Mo 3.35 1.94 -1.85; Mo -3.35 -1.94 -1.86; Mo 2.25 3.91 0.38; Mo 4.51 0.01 0.38; Si 0.02 -2.61 -4.12; Si -2.25 1.31 -4.12; Si 2.25 -1.31 -4.12; Si -0.02 2.60 -4.12; Si -2.26 -1.31 -4.13; Si 2.27 1.31 -4.14; N 2.99 1.74 3.87; N 0.01 -3.47 3.86; N -3.01 1.74 3.86; Si 4.52 2.62 0.21; Si -4.54 -2.63 0.18; Ti 1.49 0.86 5.08; Ti 0.00 -1.73 5.08; Ti -1.50 0.86 5.08; Ti 4.49 2.60 2.68; Ti -4.50 -2.61 2.66; N -3.01 -3.48 3.89; N -4.52 -0.87 3.89; Mo -2.25 -3.92 -4.12; Mo -4.52 0.00 -4.12; Ti -3.02 -1.75 5.07; Ti 3.02 -1.75 5.08; Ti -0.01 3.49 5.08; N 0.00 0.00 6.34; Si -1.11 -0.64 -6.38; Si 1.12 0.65 -6.39; Si 4.49 2.60 -4.12; Si -4.49 -2.60 -4.11; Mo 1.13 -1.96 -6.39; Mo -1.14 1.96 -6.39; Si 5.66 3.28 -1.88; Si -5.67 -3.28 -1.90; Ti 4.51 0.88 5.05; Ti 3.01 3.48 5.05; N 3.00 -0.01 6.32; N 1.48 2.61 6.32; N -1.51 -2.60 6.32; N -3.01 -0.01 6.32; N 1.52 -2.60 6.32; N -1.50 2.62 6.32; Si 3.40 -0.64 -6.39; Si 1.14 3.27 -6.39; Si -1.13 -3.28 -6.40; Si -3.41 0.65 -6.40; Mo -3.38 -1.96 -6.38; Mo 3.38 1.96 -6.40; Ti -1.49 -0.86 7.59; Ti 1.50 -0.87 7.61; Ti -0.01 1.73 7.61; Mo 6.76 3.91 0.36; N -6.01 -3.48 3.89; N 4.51 2.61 6.29; N -4.51 -2.61 6.32; Ti 2.98 1.73 7.53; Ti 0.01 -3.47 7.52; Ti -3.00 1.74 7.52; Ti 6.00 3.48 5.06; Mo 0.01 0.01 -8.64; Mo -6.77 -3.92 -4.13; Ti -3.00 -3.48 7.56; Ti -4.52 -0.87 7.56; N 1.51 0.87 8.78; N 0.00 -1.75 8.78; N -1.51 0.87 8.78; Si -2.28 -1.32 -8.61; Si 0.01 -2.61 -8.67; Si 2.26 -1.30 -8.67; Si -2.26 1.31 -8.67; Si -0.01 2.61 -8.67; Si 2.27 1.31 -8.72; Si 5.64 3.27 -6.38; Si -5.66 -3.27 -6.38; N -3.01 -1.74 8.78; N 3.01 -1.74 8.79; N -0.01 3.48 8.79; Mo -2.25 -3.92 -8.67; Mo -4.52 0.01 -8.67; N 4.51 0.85 8.72; N 2.98 3.49 8.72; Ti 0.01 0.01 9.99; Si -4.49 -2.60 -8.60; Si 4.50 2.61 -8.72; Ti -6.02 -3.49 7.57; Ti -1.49 -2.63 9.89; Ti -3.03 0.02 9.89; Ti 1.49 -2.64 9.92; Ti -1.55 2.61 9.92; Ti 3.02 0.03 9.93; Ti 1.53 2.61 9.93; Si -1.14 -0.66 -10.70; Ti 4.50 2.61 9.69; Si 1.09 0.63 -10.99; Mo 1.13 -1.95 -10.87; Mo -1.13 1.95 -10.87; N 6.02 3.49 8.71; Ti -4.52 -2.62 10.02; Si -1.15 -3.24 -11.00; Si -3.38 0.62 -11.00; Mo -3.37 -1.95 -10.85; Si 3.42 -0.72 -11.02; Si 1.08 3.33 -11.02; Mo 3.38 1.96 -10.95; Mo -6.78 -3.93 -8.63; Si -5.62 -3.25 -10.67; Si 5.71 3.31 -11.01"}, "run_times": ["relaxations with the learned potential PET-MAD, which propose the guest's sites, 3 runs (81 to 135 atoms): 48 to 195 s each on 16 vCPUs (AMD EPYC).", "r²SCAN relaxation, 5 runs (81 to 135 atoms): 67 to 356 s each on 8 vCPUs (AMD EPYC, AMD EPYC 9755, Intel Xeon).", "r²SCAN single point, with a search for lower electronic states, in the DFT code, 2 runs (81 atoms): 251 to 360 s each on 8 vCPUs (AMD EPYC).", "r²SCAN single point, with a search for lower electronic states, in the DFT code, 5 runs (81 to 135 atoms): 213 to 669 s each on 16 vCPUs (AMD EPYC, AMD EPYC 9755, Intel Xeon).", "PBEsol stresses of the perfect crystal, for its lattice, in the DFT code (3 atoms): 20 s on 16 vCPUs (AMD EPYC).", "PBEsol single point, with a search for lower electronic states, in the DFT code, 3 runs (81 atoms): 170 to 342 s each on 8 vCPUs (AMD EPYC, Intel Xeon).", "RPBE stresses of the perfect crystal, for its lattice, in the DFT code (3 atoms): 19 s on 16 vCPUs (AMD EPYC).", "RPBE single point, with a search for lower electronic states, in the DFT code, 3 runs (81 atoms): 97 to 333 s each on 8 vCPUs (AMD EPYC, Intel Xeon).", "r²SCAN relaxation, in which at least one calculation stopped for want of memory, 4 runs: 524 to 1,790 s each on 8 vCPUs (Intel Xeon).", "r²SCAN relaxation, 4 runs (135 atoms): 237 to 1,073 s each on 16 vCPUs (AMD EPYC, Intel Xeon).", "r²SCAN single point, with a search for lower electronic states, in the DFT code, 2 runs (135 atoms): 37 to 137 s each on one H200.", "PBEsol single point, with a search for lower electronic states, in the DFT code, 6 runs (81 to 432 atoms): 18 to 56 s each on one H100.", "PBEsol single point, with a search for lower electronic states, in the DFT code, 2 runs (135 atoms): 19 to 51 s each on one H200.", "RPBE single point, with a search for lower electronic states, in the DFT code, 8 runs (81 to 432 atoms): 14 to 79 s each on one H100.", "r²SCAN relaxation (135 atoms): 44 s on one H200.", "r²SCAN relaxation, 5 runs (135 to 432 atoms): 29 to 79 s each on one H100.", "r²SCAN single point, with a search for lower electronic states, in the DFT code, 5 runs (81 to 432 atoms): 24 to 149 s each on one H100.", "rev-vdW-DF2 stresses of the perfect crystal, for its lattice, in the DFT code (3 atoms): 36 s on 16 vCPUs (Intel Xeon).", "rev-vdW-DF2 single point, with a search for lower electronic states, in the DFT code (81 atoms): 126 s on 8 vCPUs (AMD EPYC).", "rev-vdW-DF2 single point, with a search for lower electronic states, in the DFT code, 3 runs (81 to 432 atoms): 19 to 54 s each on one H100."]}